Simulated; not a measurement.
{"material": "amorphous Ge₆Se₅₇Te₃₇", "nominal_atomic_percent": {"Ge": 6.0, "Se": 57.0, "Te": 37.0}, "how_its_cells_were_made": "A learned potential (a NEP) cooled 6 melts of about 100 atoms (starting temperature 1200 K) at 0.7 K/ps, under 0.3 GPa, and another, PET-MAD, annealed them. VASP, in r²SCAN+rVV10 without spin, then relaxed each glass's atoms and volume at 0 K. The melts were cooled under a load, which was chosen to bring six trial glasses near their measured densities. So fast a quench leaves more disorder than a real glass has, and the composition may really crystallise or unmix.", "cell": "Number 4 of 5. One cell's values scatter about the glass's.", "atoms_in_the_cell": {"Ge": 6, "Se": 57, "Te": 37}, "structure": {"method": "A learned potential's quench, last relaxed in r²SCAN+rVV10 by our DFT code.", "cubic_cell_side_angstrom": 14.827, "positions_angstrom": {"Ge": [[11.07, 3.02, 10.96], [11.11, 2.66, 1.73], [5.88, 14.11, 2.67], [13.41, 14.61, 1.64], [12.74, 6.2, 10.43], [8.29, 1.49, 1.04]], "Se": [[1.57, 5.69, 10.23], [14.24, 10.2, 8.1], [3.72, 13.47, 1.91], [9.91, 11.24, 13.39], [4.51, 9.1, 3.36], [2.05, 1.67, 3.86], [7.62, 14.05, 1.03], [11.41, 13.3, 1.7], [0.82, 2.6, 9.06], [10.23, 0.27, 6.27], [5.82, 1.55, 3.46], [2.88, 7.39, 2.7], [9.47, 5.06, 6.97], [13.09, 1.88, 2.79], [2.35, 4.41, 8.43], [6.47, 2.63, 14.82], [11.24, 5.0, 1.26], [8.37, 8.46, 4.95], [6.3, 11.98, 13.74], [2.94, 13.08, 6.25], [3.75, 7.1, 7.64], [12.86, 9.9, 12.89], [14.25, 1.27, 5.8], [11.99, 4.33, 9.18], [13.18, 5.66, 2.39], [6.2, 12.44, 4.37], [13.65, 12.14, 13.42], [3.71, 9.55, 5.47], [12.7, 3.32, 12.7], [0.7, 7.12, 6.14], [1.21, 8.77, 14.66], [2.65, 13.58, 13.15], [12.77, 5.66, 12.76], [3.78, 4.12, 12.47], [7.89, 10.31, 1.46], [2.06, 11.28, 5.14], [0.26, 11.4, 1.84], [2.49, 12.51, 8.66], [13.82, 0.21, 14.2], [1.09, 0.92, 7.47], [6.04, 11.34, 7.81], [6.79, 12.69, 11.59], [11.13, 0.72, 10.49], [7.68, 7.69, 12.07], [5.68, 1.68, 11.51], [12.0, 8.34, 4.53], [10.25, 1.68, 14.54], [8.76, 3.44, 11.31], [8.96, 8.93, 7.1], [13.71, 12.79, 10.38], [9.16, 2.32, 3.08], [0.21, 9.14, 12.5], [11.26, 8.1, 10.32], [2.2, 4.01, 3.62], [5.74, 4.33, 7.25], [0.3, 13.47, 2.91], [14.68, 7.1, 9.4]], "Te": [[5.26, 9.57, 13.69], [2.13, 0.43, 11.25], [4.79, 1.08, 9.14], [3.7, 9.88, 11.4], [12.33, 12.56, 4.7], [0.7, 8.04, 3.76], [8.66, 5.73, 4.79], [8.51, 11.48, 3.74], [9.27, 11.91, 10.98], [13.83, 0.41, 10.89], [4.11, 1.3, 5.31], [6.15, 9.89, 9.9], [14.76, 4.64, 6.02], [12.36, 5.05, 4.8], [2.56, 10.86, 0.52], [12.28, 0.96, 7.58], [1.31, 5.12, 0.24], [2.15, 10.08, 8.53], [5.95, 6.04, 11.17], [7.66, 13.23, 8.45], [2.98, 0.52, 0.22], [8.08, 0.9, 11.62], [6.26, 6.37, 1.59], [6.04, 7.26, 8.43], [13.84, 12.62, 7.73], [7.43, 4.9, 14.29], [5.93, 4.92, 4.77], [10.04, 12.53, 6.54], [8.63, 7.9, 1.57], [11.66, 8.83, 6.95], [6.85, 1.99, 7.58], [11.7, 10.48, 3.03], [1.63, 2.65, 12.96], [3.58, 3.96, 1.42], [9.16, 6.66, 10.15], [2.85, 6.49, 13.26], [11.48, 13.38, 13.76]]}}, "density": {"method": "The volume that VASP's r²SCAN+rVV10 gave after the learned potential's quench.", "known_error": "It was about 4% under the measured density in 32 chalcogenide glasses and films.", "g_per_cm3": 4.92}, "thermal_conductivity": {"method": "Calculated by the harmonic theory of Allen and Feldman, in r²SCAN+rVV10 without spin, by our plane-wave PAW DFT code. That relaxed the cell's atoms again at its volume, to 0.003 eV/Å, and found its force constants by perturbation theory, at 300 eV and Γ. They were interpolated to 4×4×4 wavevectors, with the long-ranged forces of the Born charges. A mode's diffusivity sums its couplings to the others by the heat flux, and we gave that sum's delta function a Gaussian's standard deviation of 0.3 meV, which is four spacings of the lower half of the modes. The modes have Bose–Einstein statistics, and the structure is frozen at every temperature. Anharmonicity, the long free paths of sound waves, any electrons' heat and a film's interfaces are left out.", "known_error": "It usually reads low, and it failed its check on changes. For about 35 chalcogenide glasses and films at room temperature, it gave a median of about 0.75 of the measured value, and 0.6 to 1.15 for eight in ten. Most bulk selenides read about 0.7, as did Ge₂Sb₂Te₅, the best-measured film, while one laboratory's films and two Te-rich glasses mostly read high. It followed the changes among bulk Ge–Ga–Se glasses, but among like tellurides it did worse than assuming none. Other temperatures are unchecked, and many such glasses soften or crystallise below 600 K.", "cautions": ["Some of these results are doubtful; see the notes after them."], "at_300_k_w_per_m_k": 0.134, "along_x_y_and_z_at_300_k_w_per_m_k": [0.137, 0.137, 0.128], "by_temperature_w_per_m_k": {"100 K": 0.127, "150 K": 0.131, "200 K": 0.133, "250 K": 0.133, "300 K": 0.134, "400 K": 0.134, "500 K": 0.134, "600 K": 0.135}, "notes_on_the_results": {"cautions": ["In this cell, some interpolated modes away from Γ are imaginary, and are left out."]}}, "dielectric_response": {"method": "Perturbation theory in r²SCAN+rVV10 by our DFT code, on one shifted k-point, with the ions' part from the harmonic modes at Γ. One soft mode can dominate that part in a cell.", "known_error": "These weren't checked against measurements, and defect levels in a quenched cell's gap can inflate them. In 99 chalcogenide cells the electronic constant was a median 6% above that of a method in VASP, and the static one 9%. In this cell, the program warned that the k-points may be too few for this response.", "electronic_dielectric_constant": 12.8, "static_dielectric_constant": 25.3, "mean_born_charges_e": {"Ge": 2.63, "Se": -0.7, "Te": 0.65}}, "notes_on_the_results": {"remarks": ["One melt gave no relaxation. The relaxation stalled."]}, "run_times": ["r²SCAN+rVV10 relaxation, perturbation theory with a field and Allen–Feldman sums in our DFT code (100 atoms): 3,027 s on 16 vCPUs (AMD EPYC)."]}